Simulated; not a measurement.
{"formula": "Cu2HfTe3", "space_group": "P2_1/m", "property": "effective masses", "method": {"name": "r²SCAN+rVV10 without spin–orbit coupling or phonons, as the bare bands' conductivity masses, averaged over each edge's carriers at 300 K", "program": "The DFT code and BoltzTraP2 26.3.1", "known_error": "Our tests don't cover masses that fail their checks, or that are from a gap under 0.1 eV."}, "notes": ["The remaining notes are on the crystal's structure and ground state.", "r²SCAN+rVV10 puts Cu's and Ag's filled d levels too high, so such a compound's gap is typically 0.6 to 1.1 eV too narrow, and can close."], "caution": "Some of these results are doubtful; see the notes after them.", "values": {"electron_mass_mₑ": null, "hole_mass_mₑ": null}, "structure": {"cell": {"a": 7.625, "b": 3.962, "c": 10.569, "beta": 105.32}, "sites": [["Cu", "2e", 0.0422, 0.25, 0.4316], ["Cu", "2e", 0.5823, 0.25, 0.0865], ["Hf", "2e", 0.2322, 0.25, 0.7061], ["Te", "2e", 0.5893, 0.25, 0.8372], ["Te", "2e", 0.7238, 0.25, 0.4936], ["Te", "2e", 0.9391, 0.25, 0.1727]], "relaxed_in": "r²SCAN+rVV10", "starting_structure": "a calculated one from the Alexandria database"}, "ground_state": {"method": "r²SCAN+rVV10", "program": "dft", "energy_above_hull_meV_per_atom": 19, "magnetic_order": "none"}, "notes_on_the_results": {"notes": ["Carrier masses, by BoltzTraP2 on the DFT code's bands in r²SCAN+rVV10 without spin–orbit coupling, whose gap is 0.09 eV. They are averaged over the carriers in all of a band edge's valleys at 300 K, with one relaxation time. Below, k is in the reciprocal axes of the conventional cell. The figures in these notes are only a guide, and aren't given as values.", "Electrons, whose edge lies at the zone-boundary point k = (0, 0, 0.5): 0.13 mₑ along b, 1.10 at 13° from c and 5.56 at 13° from the normal to the bc plane, with a harmonic mean of 0.35. Within the layers the mass runs from 0.13 mₑ along b to 2.32 along [101], with a harmonic mean of 0.25. Their density-of-states mass, with all bands and valleys, is 0.99 mₑ. At the edge's own wavevector, the next band lies 0.24 eV higher. Among the states within 0.1 eV of the edge, that vertical distance falls to about 0.08 eV.", "Holes, whose edge lies at Γ: 0.20 mₑ along b, 3.88 at 5° from [101] and 24.6 at 21° from a, with a harmonic mean of 0.55. Within the layers the mass runs from 0.20 mₑ along b to 3.90 along [101], with a harmonic mean of 0.37. Their density-of-states mass, with all bands and valleys, is 2.57 mₑ. At the edge's own wavevector, the next band lies 0.44 eV lower. Among the states within 0.1 eV of the edge, that vertical distance falls to about 0.24 eV.", "With a gap under 0.1 eV the masses are unsure, since a slight error in the levels could close it, or change a light mass greatly.", "The remaining notes are on the crystal's structure and ground state.", "The crystal lies 19 meV per atom above another structure of this formula, a measured one (COD 1540222) in space group C2/m."]}, "run_times": {"this_property": ["r²SCAN+rVV10 single point with band energies, 6 runs (12 atoms, 140 k-points): from 10 s (bands at 52 k-points) to 36 s (bands at 320 k-points) on 16 vCPUs, summing to 2.0 min.", "BoltzTraP2, band interpolation and Boltzmann transport (12 atoms, 4 bands, 728 irreducible k-points): 21 s on 4 vCPUs (AMD EPYC).", "Together these used 34 vCPU-minutes."]}}